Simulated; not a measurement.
{"series": "A molecule parts over two of the surface's atoms (the proton's relay: H₂O; the surface: zinc-blende ZnS(110), with one H₂S for each top Zn, a third of them split into SH and H; the atoms to which its halves are drawn: Zn and SH)", "what_changes": "the etchant", "about": "These values are gathered from the members' own records, and the series may have further members that aren't given here. A pair of members is compared in the methods that have both. The methods disagree on it if two put it in opposite orders, each by more than any stated margin, and it's otherwise too close to tell if one is within that margin. Signs are counted likewise. A percentage is null where the mean size is within the margin. Agreement between methods doesn't show that they're right.", "quantities": [{"quantity": "the barrier from the lowest earlier minimum on the surface to the saddle, in eV", "methods_and_checks": ["Plane-wave PAW DFT on slabs in the DFT code, with no zero-point terms. A learned potential proposed the structures, r²SCAN+rVV10 converged them, and any other method is a single point on those. This sort of step hasn't been checked against measurements. Where 17 saddles from the same search were set against experiments, mostly for small molecules on silicon and metals, r²SCAN+rVV10's energy from the gas was off by 0.38 eV on average (70% of their mean size), and too low in 16. RPBE has no dispersion term, so can put a state that dispersion binds, as it does a large adsorbed molecule, far too high. The methods' agreement is therefore also counted without it."], "members": [{"member": "HCl", "note": "Its own record lists a doubt.", "r²SCAN+rVV10": 0.62, "HSE06-D3(BJ)": 0.66, "rev-vdW-DF2": 0.57, "RPBE": 0.46, "ωB97M-V": 0.5}, {"member": "HF", "note": "Its own record lists a doubt.", "r²SCAN+rVV10": 1.1, "HSE06-D3(BJ)": 1.24, "rev-vdW-DF2": 1.06, "RPBE": 1.23, "ωB97M-V": 1.34}], "agreement": {"margin": 0.03, "all methods but RPBE": {"on_each_member's_sign": {"agree": 2, "disagree": 0}, "on_each_pair's_order": {"agree": 1, "disagree": 0}}, "all methods": {"on_each_member's_sign": {"agree": 2, "disagree": 0}, "on_each_pair's_order": {"agree": 1, "disagree": 0}}, "HSE06-D3(BJ) against r²SCAN+rVV10": {"on_each_member's_sign": {"agree": 2, "disagree": 0}, "on_each_pair's_order": {"agree": 1, "disagree": 0}, "mean_difference": 0.09, "mean_absolute_difference_as_percent_of_the_mean_size": 10.5, "mean_absolute_difference_in_changes_between_members_as_percent_of_their_mean_size": 20.8}, "rev-vdW-DF2 against r²SCAN+rVV10": {"on_each_member's_sign": {"agree": 2, "disagree": 0}, "on_each_pair's_order": {"agree": 1, "disagree": 0}, "mean_difference": -0.045, "mean_absolute_difference_as_percent_of_the_mean_size": 5.2, "mean_absolute_difference_in_changes_between_members_as_percent_of_their_mean_size": 2.1}, "ωB97M-V against r²SCAN+rVV10": {"on_each_member's_sign": {"agree": 2, "disagree": 0}, "on_each_pair's_order": {"agree": 1, "disagree": 0}, "mean_difference": 0.06, "mean_absolute_difference_as_percent_of_the_mean_size": 20.9, "mean_absolute_difference_in_changes_between_members_as_percent_of_their_mean_size": 75.0}, "RPBE against r²SCAN+rVV10": {"on_each_member's_sign": {"agree": 2, "disagree": 0}, "on_each_pair's_order": {"agree": 1, "disagree": 0}, "mean_difference": -0.015, "mean_absolute_difference_as_percent_of_the_mean_size": 16.9, "mean_absolute_difference_in_changes_between_members_as_percent_of_their_mean_size": 60.4}}}, {"quantity": "the saddle's energy from the gas, in eV", "methods_and_checks": ["Plane-wave PAW DFT on slabs in the DFT code, with no zero-point terms. A learned potential proposed the structures, r²SCAN+rVV10 converged them, and any other method is a single point on those. This sort of step hasn't been checked against measurements. Where 17 saddles from the same search were set against experiments, mostly for small molecules on silicon and metals, r²SCAN+rVV10's energy from the gas was off by 0.38 eV on average (70% of their mean size), and too low in 16. RPBE has no dispersion term, so can put a state that dispersion binds, as it does a large adsorbed molecule, far too high. The methods' agreement is therefore also counted without it."], "members": [{"member": "HCl", "note": "Its own record lists a doubt.", "r²SCAN+rVV10": -0.37, "HSE06-D3(BJ)": -0.29, "rev-vdW-DF2": -0.3, "RPBE": 0.33, "ωB97M-V": -0.3}, {"member": "HF", "note": "Its own record lists a doubt.", "r²SCAN+rVV10": -0.1, "HSE06-D3(BJ)": 0.13, "rev-vdW-DF2": -0.03, "RPBE": 0.72, "ωB97M-V": 0.23}], "agreement": {"margin": 0.03, "all methods but RPBE": {"on_each_member's_sign": {"agree": 1, "disagree": 1}, "on_each_pair's_order": {"agree": 1, "disagree": 0}}, "all methods": {"on_each_member's_sign": {"agree": 0, "disagree": 2}, "on_each_pair's_order": {"agree": 1, "disagree": 0}}, "HSE06-D3(BJ) against r²SCAN+rVV10": {"on_each_member's_sign": {"agree": 1, "disagree": 1}, "on_each_pair's_order": {"agree": 1, "disagree": 0}, "mean_difference": 0.155, "mean_absolute_difference_as_percent_of_the_mean_size": 66.0, "mean_absolute_difference_in_changes_between_members_as_percent_of_their_mean_size": 55.6}, "rev-vdW-DF2 against r²SCAN+rVV10": {"on_each_member's_sign": {"agree": 1, "disagree": 0, "too_close_to_tell": 1}, "on_each_pair's_order": {"agree": 1, "disagree": 0}, "mean_difference": 0.07, "mean_absolute_difference_as_percent_of_the_mean_size": 29.8, "mean_absolute_difference_in_changes_between_members_as_percent_of_their_mean_size": 0.0}, "ωB97M-V against r²SCAN+rVV10": {"on_each_member's_sign": {"agree": 1, "disagree": 1}, "on_each_pair's_order": {"agree": 1, "disagree": 0}, "mean_difference": 0.2, "mean_absolute_difference_as_percent_of_the_mean_size": 85.1, "mean_absolute_difference_in_changes_between_members_as_percent_of_their_mean_size": 96.3}, "RPBE against r²SCAN+rVV10": {"on_each_member's_sign": {"agree": 0, "disagree": 2}, "on_each_pair's_order": {"agree": 1, "disagree": 0}, "mean_difference": 0.76, "mean_absolute_difference_as_percent_of_the_mean_size": 323.4, "mean_absolute_difference_in_changes_between_members_as_percent_of_their_mean_size": 44.4}}}, {"quantity": "the adsorption energy, in eV", "methods_and_checks": ["Plane-wave PAW DFT on slabs in the DFT code, with no zero-point terms. A learned potential proposed the structures, r²SCAN+rVV10 converged them, and any other method is a single point on those. This sort of step hasn't been checked against measurements. Where 17 saddles from the same search were set against experiments, mostly for small molecules on silicon and metals, r²SCAN+rVV10's energy from the gas was off by 0.38 eV on average (70% of their mean size), and too low in 16. RPBE has no dispersion term, so can put a state that dispersion binds, as it does a large adsorbed molecule, far too high. The methods' agreement is therefore also counted without it."], "members": [{"member": "HCl", "note": "Its own record lists a doubt.", "HSE06-D3(BJ)": -0.72, "rev-vdW-DF2": -0.68, "RPBE": -0.13, "ωB97M-V": -0.66}, {"member": "HF", "note": "Its own record lists a doubt.", "HSE06-D3(BJ)": -1.1, "rev-vdW-DF2": -1.08, "RPBE": -0.51, "ωB97M-V": -1.11}]}, {"quantity": "the reaction energy, in eV", "methods_and_checks": ["Plane-wave PAW DFT on slabs in the DFT code, with no zero-point terms. A learned potential proposed the structures, r²SCAN+rVV10 converged them, and any other method is a single point on those. This sort of step hasn't been checked against measurements. Where 17 saddles from the same search were set against experiments, mostly for small molecules on silicon and metals, r²SCAN+rVV10's energy from the gas was off by 0.38 eV on average (70% of their mean size), and too low in 16. RPBE has no dispersion term, so can put a state that dispersion binds, as it does a large adsorbed molecule, far too high. The methods' agreement is therefore also counted without it."], "members": [{"member": "HCl", "note": "Its own record lists a doubt. It's to the lowest product found. The path's own is -0.38 eV in r²SCAN+rVV10.", "r²SCAN+rVV10": -0.39, "HSE06-D3(BJ)": -0.33, "rev-vdW-DF2": -0.36, "RPBE": -0.45, "ωB97M-V": -0.43}, {"member": "HF", "note": "Its own record lists a doubt. It's to the lowest product found.", "r²SCAN+rVV10": 0.12, "HSE06-D3(BJ)": 0.37, "rev-vdW-DF2": 0.15, "RPBE": -0.08, "ωB97M-V": 0.2}], "agreement": {"margin": 0.03, "all methods but RPBE": {"on_each_member's_sign": {"agree": 2, "disagree": 0}, "on_each_pair's_order": {"agree": 1, "disagree": 0}}, "all methods": {"on_each_member's_sign": {"agree": 1, "disagree": 1}, "on_each_pair's_order": {"agree": 1, "disagree": 0}}, "HSE06-D3(BJ) against r²SCAN+rVV10": {"on_each_member's_sign": {"agree": 2, "disagree": 0}, "on_each_pair's_order": {"agree": 1, "disagree": 0}, "mean_difference": 0.155, "mean_absolute_difference_as_percent_of_the_mean_size": 60.8, "mean_absolute_difference_in_changes_between_members_as_percent_of_their_mean_size": 37.3}, "rev-vdW-DF2 against r²SCAN+rVV10": {"on_each_member's_sign": {"agree": 2, "disagree": 0}, "on_each_pair's_order": {"agree": 1, "disagree": 0}, "mean_difference": 0.03, "mean_absolute_difference_as_percent_of_the_mean_size": 11.8, "mean_absolute_difference_in_changes_between_members_as_percent_of_their_mean_size": 0.0}, "ωB97M-V against r²SCAN+rVV10": {"on_each_member's_sign": {"agree": 2, "disagree": 0}, "on_each_pair's_order": {"agree": 1, "disagree": 0}, "mean_difference": 0.02, "mean_absolute_difference_as_percent_of_the_mean_size": 23.5, "mean_absolute_difference_in_changes_between_members_as_percent_of_their_mean_size": 23.5}, "RPBE against r²SCAN+rVV10": {"on_each_member's_sign": {"agree": 1, "disagree": 1}, "on_each_pair's_order": {"agree": 1, "disagree": 0}, "mean_difference": -0.13, "mean_absolute_difference_as_percent_of_the_mean_size": 51.0, "mean_absolute_difference_in_changes_between_members_as_percent_of_their_mean_size": 27.5}}}]}